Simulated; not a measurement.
{"material": "amorphous C₅₃Si₄₇ at 2.746 g/cm³", "nominal_atomic_percent": {"C": 53.0, "Si": 47.0}, "how_its_cells_were_made": "Learned potentials (NEPs) cooled 6 melts of about 100 atoms (starting temperature 3700 to 4000 K) at 8.5 to 32 K/ps, at the stated density. Of several coolings of each, the amorphous one of lowest energy was annealed by the learned potential PET-MAD. The amorphous ones were 1 from NEP89 and 4 from the NEP fitted to PBEsol. VASP, in r²SCAN+rVV10 without spin, then relaxed each glass's atoms at 0 K. Springs hindered gas molecules from forming while it was hot. The density is an input. So fast a quench leaves far more dangling bonds than a real film has, and the composition may really crystallise or unmix.", "remarks": ["Some of these results are doubtful; see the notes after them."], "cell": "Number 5 of 5. One cell's values scatter about the glass's.", "atoms_in_the_cell": {"C": 53, "Si": 47}, "structure": {"method": "A learned potential's quench, last relaxed in r²SCAN+rVV10 by our DFT code.", "cubic_cell_side_angstrom": 10.577, "positions_angstrom": {"C": [[5.51, 1.43, 7.37], [8.12, 8.86, 3.65], [10.52, 3.61, 1.49], [0.87, 6.89, 4.11], [8.86, 6.19, 2.43], [3.09, 8.7, 4.43], [8.43, 3.73, 4.0], [0.34, 1.55, 7.17], [7.85, 2.43, 9.2], [2.8, 3.33, 7.74], [6.72, 6.3, 9.85], [8.3, 2.8, 7.96], [6.19, 6.59, 7.17], [8.06, 9.13, 0.13], [1.57, 6.25, 1.04], [5.53, 10.54, 4.59], [2.95, 1.43, 5.35], [8.18, 10.3, 7.84], [9.04, 7.11, 1.42], [3.38, 6.05, 5.97], [4.28, 0.78, 0.19], [8.24, 1.03, 5.4], [5.42, 9.16, 9.08], [1.22, 1.17, 10.44], [3.59, 7.65, 3.69], [2.82, 0.04, 8.02], [5.51, 3.05, 4.55], [2.81, 8.99, 0.18], [3.5, 6.49, 8.96], [0.22, 9.24, 1.87], [6.22, 6.18, 3.82], [8.7, 9.08, 6.94], [8.61, 1.6, 10.2], [2.71, 0.32, 2.77], [0.08, 3.92, 9.28], [5.35, 4.04, 9.36], [0.06, 9.64, 9.19], [2.59, 4.35, 3.4], [0.99, 7.59, 6.84], [10.55, 4.63, 6.53], [8.75, 6.42, 5.56], [4.47, 6.13, 1.24], [7.06, 3.87, 1.54], [0.19, 1.72, 3.8], [7.76, 0.92, 2.56], [0.35, 9.93, 4.9], [5.5, 9.16, 1.86], [2.71, 3.87, 0.22], [5.82, 1.06, 0.02], [9.19, 6.85, 8.55], [5.07, 4.07, 5.54], [2.76, 1.86, 2.46], [7.97, 4.13, 7.43]], "Si": [[0.95, 4.62, 0.24], [6.29, 10.4, 7.93], [1.15, 0.49, 8.55], [7.26, 1.87, 1.09], [3.72, 10.5, 4.4], [1.02, 1.09, 5.44], [7.96, 6.99, 3.96], [8.96, 9.79, 5.14], [8.8, 1.84, 3.84], [1.05, 9.79, 0.23], [6.01, 2.3, 9.11], [1.18, 2.96, 2.84], [10.31, 2.4, 10.54], [3.58, 1.45, 7.15], [2.57, 6.08, 4.23], [2.83, 1.99, 0.58], [0.84, 10.52, 3.16], [8.79, 4.51, 5.71], [6.29, 9.69, 0.18], [0.88, 3.34, 7.61], [0.52, 7.3, 2.25], [10.24, 8.32, 7.94], [2.62, 6.93, 7.37], [3.63, 2.75, 3.93], [3.75, 10.02, 9.44], [0.05, 6.29, 5.7], [3.55, 4.37, 9.2], [6.6, 5.09, 8.32], [6.65, 10.09, 3.22], [8.9, 8.99, 1.87], [3.59, 4.26, 6.42], [8.89, 4.33, 2.25], [6.64, 4.13, 3.43], [1.35, 8.43, 5.15], [5.08, 7.32, 2.6], [9.01, 1.34, 7.06], [8.89, 10.34, 9.59], [3.02, 7.12, 0.12], [5.35, 5.92, 5.57], [8.0, 7.28, 7.04], [6.25, 1.39, 5.45], [5.93, 5.04, 0.39], [3.8, 10.0, 1.49], [9.58, 5.03, 8.2], [8.3, 7.26, 10.18], [5.39, 7.28, 8.75], [3.03, 5.03, 1.68]]}}, "density": {"method": "It's an input.", "g_per_cm3": 2.75}, "pressure": {"method": "The static pressure at that density, in r²SCAN+rVV10 by our DFT code.", "known_error": "It was within 1.5 GPa of VASP's in 19 films. It depends on the quench, and isn't a prediction of a deposited film's stress.", "gpa": -9.8}, "thermal_conductivity": {"method": "Calculated by the harmonic theory of Allen and Feldman, in r²SCAN+rVV10 without spin, by our plane-wave PAW DFT code. That relaxed the cell's atoms again at its volume, to 0.003 eV/Å, and found its force constants by perturbation theory, at 500 eV and the k-point (¼, ¼, ¼). They were interpolated to 4×4×4 wavevectors, with the long-ranged forces of the Born charges. A mode's diffusivity sums its couplings to the others by the heat flux, and we gave that sum's delta function a Gaussian's standard deviation of 1.8 meV, which is four spacings of the lower half of the modes. The modes have Bose–Einstein statistics, and the structure is frozen at every temperature. Anharmonicity, the long free paths of sound waves, any electrons' heat and a film's interfaces are left out.", "known_error": "It failed its check, and can read far too low. For 17 films of silicon nitride, silicon and carbon at room temperature, it gave a median 0.7 of the measured value, and 0.4 to 1.0 for eight in ten. It told them apart no better than one constant does. Hydrogenated silicon came out at a third of the measured value, and a bulk diamond-like carbon at under a tenth. Three carbon films read 0.8 to 1.5 at room temperature, and 0.4 to 0.9 at 100 K.", "cautions": ["Some of these results are doubtful; see the notes after them."], "at_300_k_w_per_m_k": 1.45, "along_x_y_and_z_at_300_k_w_per_m_k": [1.47, 1.39, 1.5], "by_temperature_w_per_m_k": {"100 K": 0.557, "150 K": 0.906, "200 K": 1.16, "250 K": 1.33, "300 K": 1.45, "400 K": 1.6, "500 K": 1.69, "600 K": 1.74}, "notes_on_the_results": {"cautions": ["In this cell, halving or doubling the Gaussian changes the value at 300 K by 13%.", "In this cell, halving or doubling the Gaussian changes the value at 100 K by 27%."]}}, "dielectric_response": {"method": "Perturbation theory in r²SCAN+rVV10 by our DFT code, on a shifted 2×2×2 mesh, with the ions' part from the harmonic modes at Γ. One soft mode can dominate that part in a cell.", "known_error": "These weren't checked against measurements, and defect levels in a quenched cell's gap can inflate them. In 16 cells the electronic constant was a median 7% above that of a method in VASP, and the static one 11%.", "electronic_dielectric_constant": 8.6, "static_dielectric_constant": 13.9, "mean_born_charges_e": {"C": -2.4, "Si": 2.71}}, "notes_on_the_results": {"remarks": ["1 of the 6 melts ended with crystallites or stacked layers, and is left out."]}, "run_times": ["r²SCAN+rVV10 relaxation, perturbation theory with a field and Allen–Feldman sums in our DFT code (100 atoms): 506 s on 16 vCPUs (AMD EPYC)."]}